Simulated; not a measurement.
{"formula": "GeSeS", "space_group": "P2_1/c", "property": "vacancy", "of": {"defect": "S vacancy", "charge": 0}, "method": {"name": "r²SCAN+rVV10 supercell, relaxed in a fixed cell", "program": "dft", "known_error": "In 25 pure metals the vacancy's energy was 0.3 eV from the measured one on average and up to 1.1 eV off, and five vacancies other than O's in compounds with a gap were 0.2 to 1.1 eV too low; no alloy or metallic compound was checked, and of magnetic compounds only two oxides, whose O vacancies were 0.3 and 0.9 eV too high."}, "notes": ["It is in a supercell of 72 atoms that repeats every 12.6 Å.", "In the compound the chemical potential of S is at most its element's, and wherever it is lower, the vacancy costs less by as much.", "Only the neutral defect was calculated, though in a crystal with a gap a charged one may cost less.", "The remaining notes are on the crystal's structure and ground state.", "The gap in r²SCAN+rVV10 is typically 20 to 30% too narrow, by our tests."], "structure": {"cell": {"a": 6.207, "b": 8.434, "c": 5.989, "beta": 99.86}, "sites": [["Ge", "4e", 0.1269, 0.1388, 0.1275], ["Se", "4e", 0.2529, 0.6076, 0.5073], ["S", "4e", 0.2533, 0.1385, 0.4985]], "relaxed_in": "r²SCAN+rVV10", "starting_structure": "a calculated one, made by putting other elements into a structure from the Materials Project or the Crystallography Open Database and relaxing it with the learned potential PET-OMat"}, "values": {"formation_energy_with_its_atom_put_in_its_element_eV": 1.46, "the_same_with_no_atom_moved_eV": 2.28, "element_as": "orthorhombic S₈ (space group Fddd)", "change_of_net_moment_muB": 0.0}, "ground_state": {"method": "r²SCAN+rVV10", "program": "dft", "energy_above_hull_meV_per_atom": 7, "magnetic_order": "none"}, "notes_on_the_results": {"notes": ["Relaxing moves the nearest atoms: 2 Ge by 0.24 Å inwards on average. The only distance that shortens by 0.4 Å or more, to under 3.6 Å, is Ge–Ge, from 3.53 to 2.63 Å.", "The crystal's gap in r²SCAN+rVV10 is 1.96 eV, and the vacancy leaves no level deep in it, and no free electrons or holes. Its filled levels lie in the valence band or near it, so any electrons that it frees lie that low, which doesn't rule out a deep donor.", "A learned potential (PET-OMat) gave DFT its first guess, and found no other low minimum by pushing the atoms around this vacancy. From the undistorted crystal, DFT reached the same energy."]}, "run_times": {"this_property": ["The learned potential PET-OMat, relaxations of a supercell with a vacancy (71 atoms, 1 defect position): 35 s on 16 vCPUs (AMD EPYC).", "r²SCAN+rVV10 relaxation in a fixed cell, 3 runs (4 k-points): from 43 s (71 atoms, 6 steps) to 59 s (71 atoms, 9 steps) on 16 vCPUs (AMD EPYC), summing to 2.4 min.", "r²SCAN+rVV10 single point, 6 runs (71 atoms): from 21 s (4 k-points) to 61 s (12 k-points) on 16 vCPUs (AMD EPYC), summing to 4.2 min.", "r²SCAN+rVV10 single point, 2 runs (12 atoms): 9 s (24 k-points) and 16 s (72 k-points) on 4 vCPUs (AMD EPYC).", "Together these used 2.0 vCPU-hours.", "Its runs, timed or not, include those on the perfect crystal, but not any shared ones behind its element's energy."]}}